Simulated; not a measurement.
{"formula": "SrCa3Ni", "space_group": "P-1", "property": "electric field gradients and quadrupole couplings", "method": {"name": "r²SCAN+rVV10", "program": "our DFT code", "known_error": "In our tests on 74 crystals, none a known magnet or with a U, 83 quadrupole couplings lay typically 10% from the measured ones, but small ones can be far off, and in four salts with nearly degenerate d orbitals Fe's Mössbauer splittings were mostly 1.6 to 3 times too large."}, "notes": ["The gradients are for atoms at rest. Vzz is the tensor's principal value of largest size. A coupling is the size of eQVzz/h, for the isotope's tabulated quadrupole moment Q (Stone, IAEA, INDC(NDS)-0833, 2021). A site's number counts its element's sites in the structure's order.", "The gradient at Ni is less sure than the known error says. In our repeats of gradients over 0.3 × 10²¹ V/m² that passed our other checks, our DFT code's and VASP's sizes differed by over a quarter at 17 of 48 sites of Ni and 12 of 44 of Ir, against 4% of all others.", "The gradients are those of the magnetic state, whose order, uneven filling of the orbitals or slight distortion can give a site a gradient or an asymmetry that the structure's symmetry forbids. Where it makes a site's atoms differ, the largest is given. An NQR line leaves out the hyperfine field of that order, which would split it."], "caution": "Some of these results are doubtful; see the notes after them.", "structure": {"cell": {"a": 6.704, "b": 7.147, "c": 7.811, "alpha": 100.65, "beta": 101.85, "gamma": 93.67}, "sites": [["Sr", "2i", 0.231, 0.0982, 0.3646], ["Ca", "2i", 0.2126, 0.5772, 0.1785], ["Ca", "2i", 0.2475, 0.6247, 0.7001], ["Ca", "2i", 0.3079, 0.1482, 0.8919], ["Ni", "2i", 0.0484, 0.8446, 0.9652]], "relaxed_in": "r²SCAN+rVV10", "starting_structure": "a calculated one from the Alexandria database"}, "values": {"sites": {"Sr": {"Vzz_1e21_V_per_m2": -3.75, "asymmetry": 0.32, "isotope": "87Sr", "quadrupole_coupling_size_MHz": 27.7, "highest_NQR_line_MHz": 4.58}, "Ca1": {"Vzz_1e21_V_per_m2": 1.23, "asymmetry": 0.82, "Vzz_axis": "at 90° to its shortest bond (to Ni)", "isotope": "43Ca", "quadrupole_coupling_size_MHz": 1.22, "highest_NQR_line_MHz": 0.242}, "Ca2": {"Vzz_1e21_V_per_m2": -1.33, "asymmetry": 0.45, "Vzz_axis": "towards a neighbouring Ni", "isotope": "43Ca", "quadrupole_coupling_size_MHz": 1.31, "highest_NQR_line_MHz": 0.275}, "Ca3": {"Vzz_1e21_V_per_m2": -2.23, "asymmetry": 0.48, "Vzz_axis": "at 24° to its shortest bond (to Ni)", "isotope": "43Ca", "quadrupole_coupling_size_MHz": 2.2, "highest_NQR_line_MHz": 0.46}, "Ni": {"Vzz_1e21_V_per_m2": -1.52, "asymmetry": 0.86, "isotope": "61Ni", "quadrupole_coupling_size_MHz": 5.96, "highest_NQR_line_MHz": 3.33}}}, "ground_state": {"method": "r²SCAN+rVV10", "program": "our DFT code", "energy_above_hull_meV_per_atom": 43, "magnetic_order": "ferromagnetic", "kind_of_order_is_decided_in_this_method": false}, "notes_on_the_results": {"notes": ["At Sr and Ni, a coarser mesh of k-points may change the gradient by up to a quarter, or by 0.04 × 10²¹ V/m² where it is small.", "Where the asymmetry is near 1, Vzz's sign and axis say little.", "The remaining notes are on the crystal's structure and ground state.", "The magnetic order is undecided, since the lowest states are too close to rank with confidence. DFT often gives a metal weak moments that the real one lacks, so this one's may not be real."]}, "run_times": {"this_property": ["Our DFT code, r²SCAN+rVV10 single point with electric field gradients, 2 runs (10 atoms, spin-polarised): 6.6 min (540 k-points) and 14 min (1,152 k-points) on 16 vCPUs (AMD EPYC)."]}}